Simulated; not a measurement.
{"formula": "Sr2MnPt3Sb4", "space_group": "P-4m2", "property": "electric field gradients and quadrupole couplings", "method": {"name": "r²SCAN", "program": "dft", "known_error": "These runs use the DFT code's usual PAW data, as the ground state did."}, "notes": ["The gradients are for atoms at rest. Vzz is the tensor's principal value of largest size. A coupling is the size of eQVzz/h, for the isotope's tabulated quadrupole moment Q (Stone, IAEA, INDC(NDS)-0833, 2021). A site's number counts its element's sites in the structure's order.", "Spin–orbit coupling is left out, which can move the gradients at and beside Pt and Sb. In our tests it moved some heavy elements' by next to nothing, and Bi's in Bi₂Se₃ by over half.", "The gradients are those of the magnetic state, whose order, uneven filling of the orbitals or slight distortion can give a site a gradient or an asymmetry that the structure's symmetry forbids. Where it makes a site's atoms differ, the largest is given. An NQR line leaves out the hyperfine field of that order, which would split it.", "The remaining notes are on the crystal's structure and ground state.", "r²SCAN can give a metal moments that are too large, or that the real one lacks, and can choose the wrong order."], "caution": "Some of these results are doubtful; see the notes after them.", "structure": {"cell": {"a": 4.632, "c": 11.015}, "sites": [["Sr", "2g", 0, 0.5, 0.2485], ["Mn", "1a", 0, 0, 0], ["Pt", "1b", 0.5, 0.5, 0], ["Pt", "2g", 0, 0.5, 0.6237], ["Sb", "1c", 0.5, 0.5, 0.5], ["Sb", "1d", 0, 0, 0.5], ["Sb", "2g", 0, 0.5, 0.866]], "relaxed_in": "r²SCAN", "starting_structure": "a calculated one from the Alexandria database"}, "values": {"sites": {"Sr": {"Vzz_1e21_V_per_m2": 1.46, "asymmetry": 0.41, "isotope": "87Sr", "quadrupole_coupling_size_MHz": 10.8, "highest_NQR_line_MHz": 1.77}, "Mn": {"Vzz_1e21_V_per_m2": -0.53, "asymmetry": 0.0, "isotope": "55Mn", "quadrupole_coupling_size_MHz": 4.22, "highest_NQR_line_MHz": 1.27}, "Pt1": {"Vzz_1e21_V_per_m2": -2.01, "asymmetry": 0.0, "Vzz_axis": "along c"}, "Pt2": {"Vzz_1e21_V_per_m2": -9.08, "asymmetry": 0.19, "Vzz_axis": "along c (towards a neighbouring Sb)"}, "Sb1": {"Vzz_1e21_V_per_m2": -17.1, "asymmetry": 0.0, "isotope": "121Sb", "quadrupole_coupling_size_MHz": 224, "highest_NQR_line_MHz": 67.3}, "Sb2": {"Vzz_1e21_V_per_m2": -17.3, "asymmetry": 0.0, "isotope": "121Sb", "quadrupole_coupling_size_MHz": 227, "highest_NQR_line_MHz": 68.0}, "Sb3": {"Vzz_1e21_V_per_m2": -11.2, "asymmetry": 0.48, "isotope": "121Sb", "quadrupole_coupling_size_MHz": 147, "highest_NQR_line_MHz": 42.5}}}, "ground_state": {"method": "r²SCAN", "program": "dft", "energy_above_hull_meV_per_atom": 57, "magnetic_order": "ferromagnetic"}, "notes_on_the_results": {"notes": ["By Löwdin's projections in the DFT code, Pt1's d orbitals hold 9.19 electrons, and dxy + dx²−y² − (dxz + dyz)/2 − dz² is +0.01, with z along the axis of Vzz; Pt2's d orbitals hold 9.10 electrons, and dxy + dx²−y² − (dxz + dyz)/2 − dz² is −0.04, with z along the axis of Vzz. These counts move charge from anions to cations, so they compare only between sites with like neighbours, and to about 0.03 electron. A positive imbalance makes Vzz more positive, but uneven p orbitals, which aren't counted, often outweigh it.", "The gradient at Pt1 and Pt2 is what is left of large parts that cancel.", "At Sr, Mn, Sb1, Sb2 and Sb3, a coarser mesh of k-points may change the gradient by up to a quarter, or by 0.04 × 10²¹ V/m² where it is small.", "We haven't compared a gradient at Pt1 and Pt2 with measurement, so the known error doesn't cover it."]}, "run_times": {"this_property": ["r²SCAN single point with electric field gradients (10 atoms, 1,620 k-points, spin-polarised): 80 s on 16 vCPUs (Intel Xeon).", "r²SCAN single point with electric field gradients on a coarser k-mesh as a check (10 atoms, 784 k-points, spin-polarised): 5.4 min on 4 vCPUs (Intel Xeon).", "r²SCAN single point (10 atoms, 512 k-points, spin-polarised): 63 s on 16 vCPUs (AMD EPYC).", "Together these used 60 vCPU-minutes."]}}